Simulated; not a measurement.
{"material": "I4/mcm Pt₃Ge(211) on P4/mmm BaNb₄O₆(100)", "family": "joints between two conductors", "design": {"substrate": "BaNb4O6", "film": "Pt3Ge", "fit": 1}, "method": "One abrupt interface between two stoichiometric slabs in vacuum, at 0 K, with the film strained to the substrate. Indices are on the axes of each space group's standard setting. Each crystal was relaxed beforehand in r²SCAN+rVV10 in VASP. The learned potential PET-MAD ranked its faces and endings, and with D3 chose the arrangement, and but for magnetic metals and some other magnets set the film's thinning and inner displacements and each slab's far face, which DFT holds as they are. r²SCAN+rVV10 in our DFT code (PAW, 480 eV, dipole correction) relaxed up to 6 Å on each side of the interface, and the same atoms of each slab alone, for up to three pairs of endings. The values are those of the pair with the highest work of separation less the cost of its two cuts, which is the potential's less what the bare slabs gain in DFT.", "check_against_measurements": {"summary": "The works were compared with published values for 30 pairs. The 6 pairs of solid elements, whose values rest on estimated surface energies, were 0.27 J/m² off (root mean square), but the 24 of a metal on a carbide, nitride or boride, mostly measured as liquid drops and then raised by 28% (the median by which the solid metals' calculated surface energies exceed their liquids' measured surface tensions), were 1.3 J/m² too high on average, and their differences hardly beat predicting none (1.15 against 1.26 J/m²). The work functions of 41 faces, nearly all of elements, were 0.31 eV off, and 0.11 eV too low on average. Works between other compounds, and the distance, are unchecked. About a fifth of the library was added after this comparison: most of its magnets, ordered alloys and semimetals, every crystal of over 24 atoms, and those with Pr, Nd or a noble gas.", "properties": {"work of separation": {"bar": "missed, with an error in a change of 1.18 J/m², against a bar of 0.45 and 1.44 for predicting no change", "least_change_taken_as_resolved": "1.45 J/m²"}, "contact potential": {"bar": "missed, with an error in a change of 0.41 eV, against a bar of 0.30 and 0.82 for predicting no change", "least_change_taken_as_resolved": "0.45 eV"}}}, "warnings": ["Nothing tests how far the two crystals would react in time, or whether this interface could be grown. Other faces, endings or oxygen contents can give very different values."], "caution": "Some of these results are doubtful; see the notes after them.", "substrate": {"formula": "BaNb4O6", "space_group": "P4/mmm", "lattice_lengths_A": [4.181, 4.181, 8.195], "face": "(100)", "cells_in_the_ending": 1, "outer_planes_before_relaxing": "Nb₃O₃, BaNbO₃ at 2.1 Å", "on_the_relaxed_bare_face": "each element's outermost atom lies at a depth of 0.0 Å for O, 0.3 Å for Nb and 2.3 Å for Ba", "bare_work_function_eV": 3.33}, "film": {"formula": "Pt3Ge", "space_group": "I4/mcm", "lattice_lengths_A": [5.519, 5.519, 7.98], "face": "(211)", "cells_in_the_ending": 1, "outer_planes_before_relaxing": "Pt₂Ge, Pt at 0.4 Å, Pt₂ at 0.9 Å, PtGe at 1.2 Å", "on_the_relaxed_bare_face": "each element's outermost atom lies at a depth of 0.0 Å for Ge and 0.2 Å for Pt", "note": "The lattice lengths are the unstrained crystal's, and the bare levels the strained film's.", "bare_work_function_eV": 5.24}, "fit": "2 cells of Pt₃Ge(211) on 3 of BaNb₄O₆(100), with [1-31] along [011], in 102.8 Å² and 179 atoms; the film is strained by +4.9% and −4.9% in the plane and +0.5% along its normal", "values": {"work_of_separation_J_per_m2": 3.35, "shortest_distance_across_A": 2.51, "contact_potential_eV": 1.91}, "standard_errors": {}, "definitions": {"work_of_separation_J_per_m2": "The energy to part the interface into two relaxed slabs, with the film still strained.", "shortest_distance_across_A": "The shortest distance between an atom of the substrate and one of the film.", "contact_potential_eV": "The film's work function less the substrate's, on the bare faces that join."}, "search": ["the learned potential PET-MAD, with D3's dispersion, relaxed 32 placings of 2 pairs of endings, and has a work of separation of 3.43 J/m² for this one", "BaNb₄O₆ ends, before relaxing and in one cell of its face, in Nb₃O₃, BaNbO₃ at 2.1 Å", "Pt₃Ge ends, before relaxing and in one cell of its face, in Pt₂Ge, Pt at 0.4 Å, Pt₂ at 0.9 Å, PtGe at 1.2 Å"], "other_endings": [], "bonding": "shortest distance across 2.51 Å (Pt–Nb, the film's atom first); contacts within 1.17 times their covalent radii and 0.7 Å of both atoms' shortest: Pt–Nb 21.4 per nm² at 2.51–3.17 Å, Ge–Nb 1.9 per nm² at 2.94–3.30 Å", "structure": {"cell_A": [[4.181, 8.195, 0.0], [-8.362, 8.195, 0.0], [0.0, 0.0, 38.4]], "symbols": "Ba Nb O O O Nb Nb Nb O O O Ba Nb O O O Nb Nb Nb O O O Ba Nb O O O Nb Nb Nb O O O Ba Nb O O O Nb Nb Nb O O O Ba Nb O O O Nb Nb Nb O O O Ba Nb O O O Nb Nb Nb O O O Ba Nb O O O Nb Nb Nb O O O Ba Nb O O O Nb Nb Nb O O O Ba Nb O O O Nb Nb Nb O O O Pt Ge Pt Pt Pt Pt Pt Ge Pt Ge Pt Pt Pt Pt Pt Ge Pt Ge Pt Pt Pt Pt Pt Ge Pt Ge Pt Pt Pt Pt Pt Ge Pt Ge Pt Pt Pt Pt Pt Ge Pt Ge Pt Pt Pt Pt Pt Ge Pt Ge Pt Pt Pt Pt Pt Ge Pt Ge Pt Pt Pt Pt Pt Ge Pt Ge Pt Pt Pt Pt Pt Ge Pt Ge Pt Pt Pt Pt Pt Ge", "substrate_atoms": 99, "positions_from_the_learned_potential_A": [[-4.18, 8.19, 7.77], [-2.09, 12.3, 7.73], [-4.19, 12.29, 7.59], [-6.28, 6.19, 7.67], [-2.09, 10.2, 7.68], [-4.19, 12.29, 9.65], [-2.09, 14.29, 9.69], [-2.09, 10.3, 9.68], [-2.09, 8.19, 9.64], [-4.18, 14.4, 9.76], [-4.18, 10.19, 9.76], [-4.18, 8.19, 11.84], [-2.09, 12.29, 11.86], [-4.18, 12.3, 11.82], [-6.28, 6.21, 11.83], [-2.09, 10.18, 11.83], [-4.18, 12.29, 13.92], [-2.09, 14.32, 13.92], [-2.09, 10.26, 13.91], [-2.09, 8.2, 13.88], [-4.18, 14.4, 13.92], [-4.18, 10.19, 13.9], [-4.19, 8.2, 15.98], [-2.1, 12.29, 16.0], [-4.18, 12.3, 16.05], [-6.24, 6.19, 16.0], [-2.07, 10.22, 15.97], [-4.2, 12.32, 18.16], [-6.25, 6.24, 18.11], [-2.12, 10.11, 18.15], [-2.13, 8.18, 17.66], [-4.17, 14.43, 17.89], [-4.18, 10.17, 17.9], [4.18, 8.19, 7.77], [2.09, 4.1, 7.73], [-0.01, 4.1, 7.59], [2.08, 6.19, 7.67], [-6.27, 10.2, 7.68], [-0.0, 4.1, 9.65], [2.09, 6.09, 9.69], [-6.27, 10.3, 9.68], [-6.27, 8.19, 9.64], [-0.0, 6.21, 9.76], [-0.0, 1.99, 9.76], [4.18, 8.19, 11.84], [-6.27, 12.29, 11.86], [-0.0, 4.1, 11.82], [2.09, 6.21, 11.83], [-6.27, 10.18, 11.83], [-0.01, 4.1, 13.92], [2.09, 6.13, 13.92], [-6.27, 10.26, 13.9], [-6.27, 8.2, 13.87], [-0.0, 6.21, 13.91], [-0.0, 1.99, 13.89], [-8.35, 8.22, 15.99], [-6.27, 12.28, 16.02], [-0.0, 4.11, 16.05], [2.06, 6.17, 16.01], [-6.3, 10.21, 15.97], [-0.02, 4.09, 18.13], [2.1, 6.21, 18.1], [-6.25, 10.18, 18.14], [-6.27, 8.23, 17.76], [-0.01, 6.24, 18.03], [-0.02, 2.01, 17.97], [-0.0, 8.19, 7.77], [-2.09, 4.1, 7.73], [-0.01, 12.29, 7.59], [-2.1, 6.19, 7.67], [2.09, 10.2, 7.68], [-0.0, 12.29, 9.65], [-2.09, 6.09, 9.69], [-2.09, 2.1, 9.68], [2.09, 8.19, 9.64], [-4.18, 6.21, 9.76], [-0.0, 10.19, 9.76], [-0.0, 8.19, 11.84], [-2.09, 4.1, 11.86], [-4.18, 4.1, 11.82], [-2.1, 6.21, 11.83], [2.09, 10.18, 11.83], [-4.18, 4.1, 13.92], [-2.09, 6.13, 13.92], [-2.09, 2.06, 13.91], [2.09, 8.19, 13.88], [-4.18, 6.21, 13.9], [0.0, 10.18, 13.9], [-0.0, 8.2, 16.0], [-2.08, 4.09, 16.01], [-4.18, 4.1, 16.04], [-2.1, 6.17, 16.0], [2.1, 10.22, 15.97], [0.04, 12.23, 18.08], [-2.12, 6.22, 18.13], [2.11, 10.11, 18.17], [2.14, 8.18, 17.72], [-4.18, 6.21, 18.01], [0.01, 10.17, 17.95], [-6.89, 8.22, 30.57], [-2.73, 10.64, 30.81], [-4.85, 11.94, 30.41], [-4.74, 6.43, 30.41], [-4.66, 14.62, 30.04], [-4.35, 9.14, 29.8], [-2.37, 12.8, 29.66], [-6.62, 10.48, 29.69], [2.17, 4.97, 28.33], [-6.17, 7.15, 28.54], [-0.08, 0.36, 28.21], [-3.9, 11.2, 27.95], [0.33, 3.07, 27.68], [-3.61, 13.95, 27.42], [-5.88, 9.38, 27.37], [2.57, 7.13, 27.07], [-5.43, 5.67, 25.96], [-5.5, 12.01, 26.22], [-3.52, 9.28, 25.86], [-7.37, 7.83, 25.64], [-3.19, 12.01, 25.29], [-7.04, 10.58, 25.05], [-5.11, 14.15, 24.87], [-5.17, 7.95, 24.7], [-4.77, 10.17, 23.48], [3.13, 8.23, 23.86], [-2.66, 14.12, 23.46], [1.59, 4.53, 23.16], [-7.22, 8.72, 23.04], [-2.3, 11.3, 22.8], [-4.21, 6.67, 22.85], [-4.44, 12.68, 22.62], [-4.26, 13.99, 20.52], [-4.31, 8.78, 21.38], [-6.58, 9.83, 20.69], [-1.99, 12.36, 19.88], [1.89, 4.24, 19.96], [-6.06, 7.05, 20.85], [-4.21, 11.15, 20.68], [4.12, 8.22, 20.85], [-2.71, 4.12, 30.57], [1.45, 6.54, 30.81], [-0.67, 7.84, 30.41], [-0.56, 2.33, 30.41], [-0.48, 10.53, 30.04], [-0.17, 5.05, 29.8], [1.81, 8.7, 29.66], [-2.44, 6.38, 29.69], [-2.01, 9.07, 28.33], [-1.99, 3.05, 28.54], [-4.26, 4.46, 28.21], [0.28, 7.11, 27.95], [-3.85, 7.17, 27.68], [0.57, 9.85, 27.42], [-1.7, 5.28, 27.37], [-1.61, 11.23, 27.07], [-1.25, 1.58, 25.96], [-1.32, 7.91, 26.22], [0.66, 5.18, 25.86], [-3.19, 3.73, 25.64], [0.99, 7.91, 25.29], [-2.77, 6.42, 25.11], [-0.91, 10.08, 24.99], [-0.78, 3.64, 24.55], [-0.44, 6.45, 23.45], [-0.56, 12.6, 23.83], [1.48, 10.02, 23.53], [-2.34, 8.57, 23.31], [-2.37, 4.56, 22.89], [2.05, 6.99, 21.97], [-0.3, 2.87, 22.12], [-0.09, 8.63, 22.25], [0.02, 11.16, 21.43], [-0.02, 5.3, 21.19], [-2.19, 6.69, 20.89], [2.12, 9.54, 20.7], [-2.01, 9.44, 20.62], [-2.0, 4.01, 20.0], [0.16, 7.68, 20.05], [-4.22, 5.36, 20.7]], "relaxed_positions_A": [[-4.18, 8.19, 7.77], [-2.09, 12.3, 7.73], [-4.19, 12.29, 7.59], [-6.28, 6.19, 7.67], [-2.09, 10.2, 7.68], [-4.19, 12.29, 9.65], [-2.09, 14.29, 9.69], [-2.09, 10.3, 9.68], [-2.09, 8.19, 9.64], [-4.18, 14.4, 9.76], [-4.18, 10.19, 9.76], [-4.18, 8.19, 11.84], [-2.09, 12.29, 11.86], [-4.18, 12.3, 11.82], [-6.28, 6.21, 11.83], [-2.09, 10.18, 11.83], [-4.18, 12.29, 13.93], [-2.09, 14.31, 13.91], [-2.09, 10.27, 13.9], [-2.09, 8.19, 13.86], [-4.18, 14.4, 13.93], [-4.18, 10.19, 13.91], [-4.19, 8.19, 15.96], [-2.11, 12.29, 16.07], [-4.18, 12.27, 16.05], [-6.23, 6.17, 15.97], [-2.07, 10.23, 15.94], [-4.18, 12.3, 18.18], [-6.27, 6.26, 18.13], [-2.12, 10.07, 18.16], [-2.11, 8.18, 17.62], [-4.15, 14.42, 17.82], [-4.19, 10.16, 17.9], [4.18, 8.19, 7.77], [2.09, 4.1, 7.73], [-0.01, 4.1, 7.59], [2.08, 6.19, 7.67], [-6.27, 10.2, 7.68], [-0.0, 4.1, 9.65], [2.09, 6.09, 9.69], [-6.27, 10.3, 9.68], [-6.27, 8.19, 9.64], [-0.0, 6.21, 9.76], [-0.0, 1.99, 9.76], [4.18, 8.19, 11.84], [-6.27, 12.29, 11.86], [-0.0, 4.1, 11.82], [2.09, 6.21, 11.83], [-6.27, 10.18, 11.83], [-0.0, 4.1, 13.92], [2.09, 6.12, 13.91], [-6.27, 10.28, 13.9], [-6.27, 8.2, 13.87], [0.0, 6.21, 13.92], [-0.0, 2.0, 13.9], [-8.35, 8.23, 15.97], [-6.26, 12.29, 16.08], [-0.0, 4.11, 16.03], [2.06, 6.17, 15.99], [-6.31, 10.24, 15.95], [-0.03, 4.1, 18.09], [2.09, 6.22, 18.1], [-6.24, 10.15, 18.18], [-6.28, 8.22, 17.72], [-0.01, 6.25, 18.0], [-0.01, 2.04, 17.95], [-0.0, 8.19, 7.77], [-2.09, 4.1, 7.73], [-0.01, 12.29, 7.59], [-2.1, 6.19, 7.67], [2.09, 10.2, 7.68], [-0.0, 12.29, 9.65], [-2.09, 6.09, 9.69], [-2.09, 2.1, 9.68], [2.09, 8.19, 9.64], [-4.18, 6.21, 9.76], [-0.0, 10.19, 9.76], [-0.0, 8.19, 11.84], [-2.09, 4.1, 11.86], [-4.18, 4.1, 11.82], [-2.1, 6.21, 11.83], [2.09, 10.18, 11.83], [-4.19, 4.1, 13.92], [-2.09, 6.12, 13.9], [-2.09, 2.07, 13.9], [2.09, 8.19, 13.86], [-4.18, 6.2, 13.91], [-0.0, 10.18, 13.9], [0.0, 8.21, 15.97], [-2.09, 4.1, 16.06], [-4.18, 4.08, 16.02], [-2.1, 6.16, 15.96], [2.09, 10.22, 15.95], [0.01, 12.23, 18.07], [-2.11, 6.21, 18.13], [2.11, 10.11, 18.16], [2.13, 8.19, 17.69], [-4.18, 6.2, 17.97], [0.0, 10.19, 17.94], [-6.89, 8.25, 30.56], [-2.74, 10.68, 30.8], [-4.86, 11.98, 30.4], [-4.75, 6.46, 30.41], [-4.67, 14.66, 30.04], [-4.35, 9.18, 29.79], [-2.37, 12.84, 29.65], [-6.62, 10.52, 29.68], [2.17, 5.01, 28.32], [-6.17, 7.18, 28.53], [-0.08, 0.4, 28.21], [-3.9, 11.24, 27.94], [0.33, 3.11, 27.68], [-3.61, 13.99, 27.41], [-5.89, 9.42, 27.37], [2.57, 7.16, 27.06], [-5.43, 5.71, 25.96], [-5.51, 12.04, 26.21], [-3.53, 9.31, 25.86], [-7.37, 7.86, 25.63], [-3.19, 12.04, 25.28], [-7.05, 10.61, 25.03], [-5.11, 14.18, 24.87], [-5.15, 7.98, 24.7], [-4.79, 10.25, 23.51], [3.15, 8.28, 23.86], [-2.64, 14.17, 23.53], [1.65, 4.5, 23.18], [-7.21, 8.74, 23.03], [-2.34, 11.31, 22.78], [-4.22, 6.69, 22.8], [-4.41, 12.83, 22.56], [-4.27, 14.02, 20.38], [-4.36, 8.81, 21.39], [-6.62, 9.88, 20.67], [-1.98, 12.37, 19.94], [1.84, 4.3, 20.02], [-6.08, 7.07, 20.82], [-4.25, 11.2, 20.71], [4.1, 8.24, 20.82], [-2.71, 4.15, 30.56], [1.44, 6.58, 30.8], [-0.68, 7.88, 30.4], [-0.57, 2.36, 30.41], [-0.48, 10.56, 30.04], [-0.17, 5.08, 29.79], [1.81, 8.74, 29.65], [-2.44, 6.42, 29.68], [-2.01, 9.11, 28.32], [-1.99, 3.09, 28.53], [-4.26, 4.5, 28.21], [0.28, 7.14, 27.94], [-3.85, 7.2, 27.68], [0.57, 9.89, 27.41], [-1.7, 5.32, 27.37], [-1.61, 11.26, 27.06], [-1.25, 1.61, 25.96], [-1.33, 7.95, 26.21], [0.66, 5.22, 25.86], [-3.19, 3.77, 25.63], [0.99, 7.95, 25.28], [-2.77, 6.45, 25.08], [-0.92, 10.13, 24.96], [-0.83, 3.7, 24.61], [-0.41, 6.41, 23.44], [-0.57, 12.6, 23.83], [1.48, 10.04, 23.51], [-2.35, 8.58, 23.32], [-2.39, 4.59, 22.88], [2.09, 6.96, 22.0], [-0.32, 2.88, 22.18], [-0.1, 8.62, 22.32], [0.01, 11.15, 21.43], [-0.07, 5.31, 21.16], [-2.2, 6.75, 20.83], [2.13, 9.57, 20.7], [-2.04, 9.47, 20.6], [-2.03, 4.02, 20.03], [0.19, 7.73, 20.11], [-4.19, 5.36, 20.7]], "largest_force_eV_per_A": 0.041}, "notes_on_the_results": {"warnings": ["The joined cell has rearranged, moving an atom of Pt in Pt₃Ge by 1.6 Å, and another search could end elsewhere.", "In the joined cell, through much of the slab of Pt₃Ge, some distances between neighbours have changed by about 0.4 Å beyond any strain, so it may no longer have the structure that is named."]}, "run_times": ["structure search with the learned potential PET-MAD and D3 (179 atoms): 470 s on 16 vCPUs (AMD EPYC).", "r²SCAN+rVV10 relaxation of a slab in our DFT code, 3 runs (80 to 179 atoms): 124 to 821 s each on 16 vCPUs (AMD EPYC, Intel Xeon).", "r²SCAN+rVV10 single point of a slab in our DFT code (179 atoms): 421 s on 60 vCPUs (Intel Xeon).", "r²SCAN+rVV10 single point of a slab in our DFT code, 2 runs (80 to 99 atoms): 202 to 229 s each on 16 vCPUs (AMD EPYC)."]}